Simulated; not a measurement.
{"fragment": "SiHN(C(CH3)(NCH(CH3)2))(CH(CH3)2)", "formula": "SiC8H18N2", "face": "CoSi₂(110)", "about": "Part of a network of reactions for the thermal atomic layer deposition of CoSi2 on itself. The slab was cut from the crystal at rev-vdW-DF2's lattice (a = 5.349 Å), and is 7.6 Å thick, with its lowest 60% of atoms held and Co and Si outermost. In rev-vdW-DF2 its surface energy is 16% above that of the lowest face that was tried, (111), at chemical potentials midway between those of the film's equilibria with its two neighbouring solids. In rev-vdW-DF2's tests of this slab with Cl, CO and an adatom, a finer k-mesh than the energies' moved an energy of adsorption by up to 0.03 eV (1.8%), a wider cell (where the site was the same) by 0.02 eV (1.3%), and more held layers by 0.03 eV (1.8%), where the percentages are of those energies' mean size.", "method": "Plane-wave PAW DFT. rev-vdW-DF2 made the structures and vibrations, from starts that learned potentials proposed, and r²SCAN+rVV10, optB88-vdW and RPBE are single points on those structures. optB88-vdW is close kin to rev-vdW-DF2, so their agreement shows little, and RPBE has no dispersion, so it binds large fragments too weakly. A star marks what is adsorbed. Each fragment is alone in its cell on a clean face, where a film that grows is crowded and rough. Energies are electronic, with no zero-point energy unless they say so. The slab is Co40Si80, with its lowest 72 atoms held, in a cell of 1.62 nm² by 27.5 Å, with a dipole correction. Its k-mesh is 2×2 shifted for structures and 2×2 shifted for energies, which are extrapolated from a Gaussian smearing of 0.2 eV. Each energy had a search for lower electronic states. rev-vdW-DF2's also tested for a magnet, and the other methods have spin only where it found one. Free molecules and solids were relaxed in rev-vdW-DF2 too, in cells and meshes of their own, and each method has one cutoff for them and the slab. Atoms count as bonded within 1.22 times the sum of their covalent radii plus 0.1 Å, and hollows of different stacking aren't told apart. Wavenumbers are with the slab held still, so by the reduced mass the stretch of a bond to one of its atoms is too low, by up to about half where that atom is much the lighter.", "search": "The learned potential PET-MAD relaxed 112 starts, which were made by docking it at random sites. It then tried 96 changes to the lowest. Another learned potential relaxed 144 more starts. DFT relaxed 4 of the proposed structures.", "known_errors": ["Against 9 binding energies of H, O and small molecules on Ru, Rh and Ir, derived from measurements, the mean absolute error was 0.33 eV (29% of the mean size) in rev-vdW-DF2, 0.49 (43%) in r²SCAN+rVV10, 0.33 (29%) in optB88-vdW and 0.29 (25%) in RPBE. In rev-vdW-DF2, all of them were too strong. RPBE's error is mostly that of NH₃ and two alkanes, which it binds too weakly or not at all. In rev-vdW-DF2, 7 differences between them of over 0.2 eV (0.61 on average) were 25% off, and 100% had the right sign. So rev-vdW-DF2 missed our pass mark (0.2 eV and 25%, with differences under 50% off and 85% right in sign). Trends between faces are barely tested. No measured case had a halogen, a precursor or a large ligand, or was on Mo or a compound.", "A random 75 early fragments were searched again, about three times as hard and from another seed. In rev-vdW-DF2 that found a state over 0.1 eV lower (3% of a mean formation energy) in 6 of them, by at most 0.8 eV. The larger ones among them had had about 50 to 65 starts on PET-MAD, where later ones have 112."], "first_starts_that_became_something_else_on_PET-MAD": {"[CH3][CH]([CH3])[N]1[SiH]2[N]([CH]([CH3])[CH3])[C]12[CH3]*": 13, "SiN(C(CH3)(NCH(CH3)2))(CH(CH3)2)* + H*": 12, "cyclo[C(CH3)N(CH(CH3)2)SiHN(CH(CH3)2)]*": 6, "iPr-amd* + SiH*": 4, "others": 2}, "formation_energy_eV": {"reaction": "8 CH4(g) + 2 NH3(g) + SiH4(g) → SiHN(C(CH3)(NCH(CH3)2))(CH(CH3)2)* + 12 H2(g)", "rev-vdW-DF2": 4.81, "r²SCAN+rVV10": 5.41, "optB88-vdW": 4.69, "RPBE": 8.66, "range": "3.97 eV, 67% of their mean size (0.72 eV without RPBE)", "signs": "agree"}, "in_rev-vdW-DF2": {"bonded": "C to 1 Si; N to 1 Si; Si to 1 Co and 1 Si", "bonds_to_the_slab_Å": {"C5–Si(s)": [2.02], "N6–Si(s)": [1.76], "Si18–Co(s)": [2.14], "Si18–Si(s)": [2.58]}, "own_bonds_Å": {"C1–C5": 1.53, "C5–N6": 1.48, "N6–C7": 1.48, "C7–C9": 1.53, "C7–C13": 1.53, "C5–N17": 1.49, "N17–Si18": 1.72, "Si18–H19": 1.49, "N17–C20": 1.5, "C20–C22": 1.53, "C20–C26": 1.53}, "bader_charge_e": -0.89, "bader_charges_e": {"C1": 0.01, "C5": 0.1, "N6": -1.36, "C7": 0.35, "C9": 0.01, "C13": 0.0, "N17": -1.4, "Si18": 1.72, "C20": 0.34, "C22": 0.02, "C26": 0.02}, "work_function_eV": {"clean": 5.1, "with_it": 4.21}, "d_band_centre_of_the_bonded_atoms_when_clean_eV": -1.16, "largest_move_of_a_slab_atom_Å": 0.19, "poses_and_their_eV_above_it_on_the_structures_mesh": [["C to 1 Si; N to 1 Si; Si to 1 Co and 1 Si", 0.0], ["N to 1 Co and 1 Si; Si to 1 Co and 2 Si", 0.15], ["N to 2 Si; Si to 1 Co and 1 Si", 0.19], ["N to 1 Co and 1 Si; Si to 1 Co and 1 Si", 0.44]], "structure_Å": "C1 0.00 0.00 2.55; H2 -0.75 0.80 2.68; H3 0.46 -0.19 3.54; H4 0.80 0.37 1.90; C5 -0.61 -1.26 1.94; N6 0.44 -2.27 1.71; C7 1.02 -2.89 2.92; H8 0.43 -2.50 3.76; C9 2.48 -2.49 3.20; H10 3.17 -2.93 2.46; H11 2.78 -2.84 4.20; H12 2.60 -1.40 3.16; C13 0.83 -4.41 2.93; H14 1.23 -4.86 3.85; H15 1.39 -4.88 2.09; H16 -0.24 -4.67 2.84; N17 -1.73 -1.79 2.76; Si18 -3.11 -2.37 1.90; H19 -4.06 -2.91 2.93; C20 -1.80 -1.56 4.23; H21 -0.83 -1.16 4.54; C22 -2.86 -0.50 4.57; H23 -3.87 -0.86 4.33; H24 -2.83 -0.26 5.64; H25 -2.68 0.43 4.00; C26 -2.04 -2.85 5.02; H27 -1.96 -2.64 6.10; H28 -1.29 -3.61 4.77; H29 -3.03 -3.27 4.83; Si(s) -1.30 -0.85 0.07; Si(s) 1.01 -2.54 0.06; Co(s) -3.47 -1.71 -0.10; Si(s) -3.40 -4.11 0.02"}, "run_times": ["a search for a fragment's poses with the learned potential PET-MAD (149 atoms): 1,728 s on 16 vCPUs (AMD EPYC).", "relaxations with a learned potential, and not DFT (149 atoms): 32 s on one shared H100.", "rev-vdW-DF2 relaxation of a slab, 5 runs (120 to 149 atoms): 55 to 1,911 s each on 16 vCPUs (AMD EPYC, Intel Xeon).", "rev-vdW-DF2 single point on a slab, with a search for lower electronic states, 3 runs (120 to 149 atoms): 70 to 432 s each on 16 vCPUs (AMD EPYC, Intel Xeon).", "r²SCAN+rVV10 single point on a slab, with a search for lower electronic states, 2 runs (120 to 149 atoms): 239 to 656 s each on 16 vCPUs (AMD EPYC, Intel Xeon).", "optB88-vdW single point on a slab, with a search for lower electronic states, 2 runs (120 to 149 atoms): 33 to 66 s each on 16 vCPUs (AMD EPYC, Intel Xeon).", "RPBE single point on a slab, with a search for lower electronic states, 2 runs (120 to 149 atoms): 45 to 49 s each on 16 vCPUs (AMD EPYC).", "rev-vdW-DF2 force constants of an adsorbate by finite differences in the DFT code, 5 runs (149 atoms): 1,004 to 2,139 s each on 16 vCPUs (AMD EPYC, Intel Xeon)."]}